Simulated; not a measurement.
{"title": "The resistivity that dilute Zr adds to Ta", "method": "Plane-wave PAW DFT in our DFT code, at 570 eV with a Fermi–Dirac smearing of 0.1 eV. In a small cell of 64 sites, r²SCAN relaxed each defect from one or more shaken starts with no symmetry, and the lowest end was searched for lower electronic and magnetic states in each functional but LAK, which is run without spin, and only where r²SCAN finds no moment. A moment that gains under 0.01 eV is dropped. That form, and up to two within 0.2 eV of it, were then relaxed with their symmetry held in a large cell of 216 sites at the crystal's own lattice, which chose between them. The resistivity is that of a lone defect in the infinite metal, to all orders in the large cell's self-consistent potential (on 4×4×4 k-points), and is averaged over its equivalent sites and orientations. One at.% is one defect for each 100 of the crystal's atoms. PBEsol, RPBE and LAK take the same structure, scaled to their own volume of the crystal. It's the cold, dilute limit, with no phonons, clusters or Kondo effect, and with no spin–orbit coupling unless that is named.", "our tests": "In our r²SCAN tests on about ten symmetric defects in six good metals, a denser mesh or a smearing of 0.04 eV changed the resistivity by at most 2%, and a cell of half the size by at most 4% (or 5% for one very weak scatterer). On 28 impurities' places, about twice as many fresh starts of the same kinds found nothing lower by more than about 0.01 eV, but other kinds of start often did. The functionals' spread is no bound on the error. Where H, B, C, N, O, F, P, S, Cl or Ar stands for a host atom, it was also searched from farther off that site. That found a lower form or pair at about one site in five, as their records say. Other guests had that search only in a few roomy hosts. About 600 of the searched sites also had a wider search in VASP, which led to a still lower form or pair at about 4% of them, so some of the rest probably have one too.", "lab check": "This method passed its lab check on elemental metals. The main method differed from the measured residual resistivities of 67 solutes and vacancies, in 12 elemental metals, by 30% on average, where our limit for passing is 35%. The 6 vacancies were off by a factor of 1.6 on average (5 too high), and the 12 solutes in cobalt by a factor of 1.6 on average (11 too low). The worst was a magnetic solute, too low by a factor of 4.9 in r²SCAN, but within a quarter in three other functionals. The main method differed from 6 less certain values, among them Ru's only two, by a factor of 2.3 on average. We found no measurement for Rh, Ir or a compound.", "host": {"formula": "Ta", "structure": "bcc", "space group": "Im-3m (229)", "a, b and c in r²SCAN, Å": [3.305, 3.305, 3.305]}, "defects": [{"defect": "Zr on the Ta site", "the added resistivity in the dilute limit, in µΩ·cm per at.%, as a mean over directions": {"r²SCAN": 1.03, "PBEsol": 0.887, "RPBE": 0.966, "LAK": 1.26}, "the methods' range, as % of their mean": 36, "that resistivity from the small cell, in r²SCAN": {"relaxed": 1.02, "with the host's atoms left on their sites": 0.577, "relaxed, with spin–orbit coupling": 1.21}, "the relaxed defect, in r²SCAN": {"nearest atoms' distances from it, Å (and those of their sites in the perfect crystal)": ["8 Ta at 2.92 (2.86)", "6 Ta at 3.31 (3.31)"], "largest move of a host atom, Å": 0.06, "swelling of the crystal at a fixed number of sites, Å³, from the stress": 4.1, "Bader charge, e": 0.96}, "search": {"starts": 1}, "doubts": ["Some of these results are doubtful; see the notes after them."], "notes_on_the_results": {"doubts": ["Spin–orbit coupling, which these values lack, raises the small cell's by 19%."]}}], "series": ["The resistivity of Zr in place of an atom in conductors for wiring", "The resistivity of foreign atoms on the Ta site of Ta"], "structures, in r²SCAN": {"crystal": {"primitive vectors, Å": [[-1.6527, 1.6527, 1.6527], [1.6527, -1.6527, 1.6527], [1.6527, 1.6527, -1.6527]], "atoms, Å": ["Ta 0 0 0"], "supercell, in primitive vectors": [[6, 0, 0], [0, 6, 0], [0, 0, 6]]}, "Zr on the Ta site": {"place in the crystal, Å": [0.0, 0.0, 0.0], "nearest atoms, from there": ["Zr 0 0 0", "Ta 1.686 1.686 -1.686", "Ta -1.686 -1.686 1.686", "Ta 1.686 -1.686 1.686", "Ta -1.686 1.686 -1.686", "Ta -1.686 1.686 1.686", "Ta 1.686 1.686 1.686", "Ta 1.686 -1.686 -1.686", "Ta -1.686 -1.686 -1.686", "Ta 3.312 0 0", "Ta -3.312 0 0", "Ta 0 3.312 0", "Ta 0 0 3.312", "Ta 0 -3.312 0", "Ta 0 0 -3.312", "Ta 0 -3.311 3.311", "Ta 0 3.311 -3.311", "Ta -3.311 0 3.311", "Ta 3.311 3.311 0", "Ta 3.311 0 3.311", "Ta -3.311 3.311 0", "Ta 0 3.311 3.311", "Ta 0 -3.311 -3.311", "Ta 3.311 0 -3.311", "Ta 3.311 -3.311 0", "Ta -3.311 0 -3.311", "Ta -3.311 -3.311 0"]}}, "run_times": ["r²SCAN relaxation of the perfect crystal in our DFT code (1 atoms): 8 s on 8 vCPUs (AMD EPYC).", "r²SCAN relaxations from several starts, without symmetry, in our DFT code (64 atoms): 837 s on 16 vCPUs (AMD EPYC).", "r²SCAN search for lower electronic states in our DFT code (64 atoms): 3,630 s on 16 vCPUs (AMD EPYC 9755).", "PBEsol stresses of the perfect crystal, for its volume, in our DFT code (1 atoms): 8 s on 8 vCPUs (AMD EPYC).", "PBEsol search for lower electronic states in our DFT code (64 atoms): 867 s on 16 vCPUs (AMD EPYC 9755).", "RPBE stresses of the perfect crystal, for its volume, in our DFT code (1 atoms): 8 s on 8 vCPUs (AMD EPYC).", "RPBE search for lower electronic states in our DFT code (64 atoms): 868 s on 16 vCPUs (AMD EPYC 9755).", "r²SCAN relaxation in our DFT code (216 atoms): 854 s on 16 vCPUs (AMD EPYC 9755).", "r²SCAN residual resistivity in our DFT code, in which at least one calculation stopped for want of memory: 1,039 s on 16 vCPUs (AMD EPYC 9755).", "r²SCAN residual resistivity in our DFT code (216 atoms): 54 s on one H100.", "PBEsol residual resistivity in our DFT code, in which at least one calculation stopped for want of memory: 823 s on 16 vCPUs (AMD EPYC 9755).", "PBEsol residual resistivity in our DFT code (216 atoms): 35 s on one H100.", "RPBE residual resistivity in our DFT code, in which at least one calculation stopped for want of memory: 535 s on 16 vCPUs (Intel Xeon 6975P-C).", "RPBE residual resistivity in our DFT code (216 atoms): 41 s on one H100.", "LAK stresses of the perfect crystal, for its volume, in our DFT code (1 atoms): 8 s on 8 vCPUs (AMD EPYC).", "LAK residual resistivity in our DFT code, in which at least one calculation stopped for want of memory: 396 s on 16 vCPUs (AMD EPYC 9755).", "LAK residual resistivity in our DFT code (216 atoms): 46 s on one H100.", "r²SCAN residual resistivity in our DFT code, 2 runs (64 atoms): 184 to 215 s each on 16 vCPUs (AMD EPYC 9755, Intel Xeon 6975P-C).", "r²SCAN+SOC residual resistivity in our DFT code, in which at least one calculation stopped for want of memory: 1,554 s on 16 vCPUs (AMD EPYC 9755).", "r²SCAN+SOC residual resistivity in our DFT code (64 atoms): 30 s on one H100.", "r²SCAN single point on the perfect supercell in our DFT code, 2 runs (64 to 216 atoms): 75 to 311 s each on 16 vCPUs (Intel Xeon, Intel Xeon 6975P-C).", "PBEsol single point on the perfect supercell in our DFT code (216 atoms): 241 s on 16 vCPUs (Intel Xeon 6975P-C).", "RPBE single point on the perfect supercell in our DFT code (216 atoms): 141 s on 16 vCPUs (AMD EPYC).", "r²SCAN stresses of the perfect crystal, for its volume, in our DFT code (1 atoms): 9 s on 8 vCPUs (AMD EPYC)."]}